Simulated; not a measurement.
{"formula": "BiTaO4", "space_group": "Pnna", "property": "point defect", "of": {"defect": "F on O's site", "site": ["O", "8e", 0.1435, 0.6959, 0.0058]}, "method": {"name": "HSE06 supercell at one k-point, with the atoms held where r²SCAN left them after a search in PBEsol, and corrected for its size", "program": "VASP 6.6.1, with our DFT code for the band gap and the permittivities, and pydefect 0.10.1 for the correction", "known_error": "Twenty donors' levels were 0.13 eV from measured ones on average, but the eight deeper than 0.1 eV were 0.3 off and the worst 1.2."}, "notes": ["Charges from +1 to −1 were calculated, in a supercell of 96 atoms whose images lie 11.3 Å apart. There, at one mean-value k-point, away from Γ, VASP relaxed twelve defect structures with PBEsol, and then, with r²SCAN, the best at each charge that the defect held. A relaxation stops, often at its first step in the second functional, once it is predicted to gain under 4 meV more in the first or 8 meV in the second, and that gain is counted. One that runs out of steps may have up to 50 meV left. The size correction (after Kumagai and Oba) uses a static permittivity of 30 to 112 by axis. Of two sites it is on the one that is lowest at a charge of +1, by 0.40 eV in PBEsol. Its other charges were started only there, and on another site its levels may differ.", "Only the nearest neighbours are listed, so longer bonds may be left out.", "In such a compound of Bi and Ta, HSE06's gap may be too wide as well as too narrow, and the levels' depths err with it.", "The remaining notes are on the crystal's structure and ground state.", "With spin–orbit coupling a gap in r²SCAN is usually too narrow, so it needn't be nearer the real one than the gap without."], "caution": "Some of these results are doubtful; see the notes after them.", "values": {"host_band_gap_eV": 4.45, "stable_charges": null, "transition_levels": [{"charges": "+1/-1", "above_valence_band_eV": null, "below_conduction_band_eV": null}]}, "structure": {"cell": {"a": 5.66, "b": 11.801, "c": 4.985}, "sites": [["Bi", "4c", 0.25, 0, 0.2209], ["Ta", "4d", 0.6361, 0.25, 0.25], ["O", "8e", 0.0849, 0.0977, 0.9123], ["O", "8e", 0.1435, 0.6959, 0.0058]], "relaxed_in": "r²SCAN", "starting_structure": "a measured one from the Crystallography Open Database"}, "ground_state": {"method": "r²SCAN", "program": "our DFT code", "energy_above_hull_meV_per_atom": 0, "magnetic_order": "none"}, "notes_on_the_results": {"notes": ["VASP then ran HSE06 on four of the defect's structures and on the perfect cell, with the atoms held. Those are the states that were stable in r²SCAN or might become so, and the hybrid hasn't tested any other charge. The valence-band top is the perfect cell's highest level, moved by r²SCAN's step from its k-point to the true top, and the gap of 4.5 eV is HSE06's by our DFT code. These values leave out spin–orbit coupling, which narrows the ground state's gap by 0.27 eV.", "The study in r²SCAN has these doubts. At a charge of −1, but for the move of the conduction-band bottom to HSE06's, electrons are bound hardly more deeply than in the perfect crystal, if at all, and may lie on the host. So that charge isn't counted. Whether a charge more negative than +1 is stable isn't known, since that turns on an energy that this method can't give. The hybrid ran only on its structures, so a level beside a charge of −1 isn't settled here either.", "As the Fermi level rises through the gap, the defect's charge seems to go from +1 to −1. (+1/−1) isn't settled, and came out 3.77 eV above the valence-band top and 0.68 eV below the conduction-band bottom. It takes more than one electron at once (negative U), and there the charge 0 lies 0.37 eV higher.", "Counting from the valence-band top, the study from r²SCAN's energies, in the same gap, has (+1/−1) at 3.76 eV. Not all of that study's levels are settled.", "At a charge of +1, it has 2 Ta at 2.11 to 2.24 Å, where O had 2 Ta at 1.89 to 2.10 Å. At a charge of −1, it has 2 Ta at 2.15 to 2.25 Å, where O had 2 Ta at 1.89 to 2.10 Å.", "The remaining notes are on the crystal's structure and ground state.", "Without spin–orbit coupling, a wide gap in r²SCAN of an oxide of Bi is typically within about 10% of the measured edge of absorption."]}, "run_times": {"this_property": ["Our DFT code, r²SCAN single point (24 atoms, 24 k-points): 12 s on 4 vCPUs (AMD EPYC).", "Our DFT code, HSE06 single point with band energies (24 atoms, 18 k-points, bands at 3 k-points): 68 s on 16 vCPUs (AMD EPYC).", "Our DFT code, r²SCAN single point with band energies (24 atoms, 64 k-points, bands at 4 k-points): 22 s on 4 vCPUs (AMD EPYC).", "Our DFT code, r²SCAN DFPT Γ-point phonons, permittivity and Born charges with their ground state (24 atoms, 24 k-points, further k-points of its own for the field's response): 68 s on 16 vCPUs (AMD EPYC).", "Our DFT code, r²SCAN DFPT Γ-point phonons with their ground state (24 atoms, 120 k-points): 2.3 min on 16 vCPUs (AMD EPYC).", "pydefect, finite-size charge corrections, 16 runs: 2 to 4 s each on 4 vCPUs, summing to 42 s.", "Its runs, timed or not, include those on the perfect crystal, and the semilocal search for the defect's structures."]}}